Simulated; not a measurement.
{"formula": "La4Ru2Pt", "space_group": "Cc", "property": "orbital make-up of the electronic states", "method": {"name": "r²SCAN, with Löwdin's projections of the states", "program": "our DFT code", "known_error": "In our tests on 61 crystals, our DFT code and VASP agreed within 0.05 eV on a centre and 1 point on a share nine times in ten, but another choice of orbitals often changes a share by 10 to 60% of itself, and typically moves a centre by 0.1 eV, or by 0.3 for an early metal's d and 0.7 for a metal's p."}, "notes": ["Our DFT code projects the states on free atoms' orbitals, made orthogonal by Löwdin's method, and our own script averages over energy, so counts and shares are approximate.", "A shell's centre is the mean energy of the middle 80% of its filled states, over all its element's atoms, and its marks are the means around their 10% and 90% points. Its count includes its share of the bonds, so a formally empty shell has one too.", "Energies are from the Fermi level, and states are counted down to −12 eV, or −17 for La 5d. A shell may have gaps between its marks, so its centre is a mean and needn't be a level. Weight in a distant band can pull a mark far out, and the centre too.", "Densities of states are of both spins, and are converged to about 5%, except beside narrow peaks and in dips. Those at the Fermi level are averaged over about 0.1 eV, so beside a steep edge they take in its tail.", "The rest of the states lies in shells that aren't named, such as most elements' outer s, or in no orbital, as between the atoms. Most metals' empty p shells aren't projected on, so their neighbours' counts and shares take in part of that weight.", "The d shell of La is wide enough to take in part of the neighbours' states, so its weight in the filled states and at the Fermi level can be too high.", "The f shell of La is empty in the free atom, so its count is mixed in from other states, and its weight in the filled states and at the Fermi level depends much on the projection.", "These states are calculated without spin–orbit coupling, which would split Pt 5d."], "values": {"filled_shells": {"La 5d": {"electrons_per_atom": 2.1, "centre_eV": -2.13, "lower_mark_eV": -3.7, "upper_mark_eV": -0.5}, "La 4f": {"electrons_per_atom": 0.2, "centre_eV": -1.72, "lower_mark_eV": -3.1, "upper_mark_eV": -0.6}, "Ru 4d": {"electrons_per_atom": 7.4, "centre_eV": -1.81, "lower_mark_eV": -2.6, "upper_mark_eV": -1.0}, "Pt 5d": {"electrons_per_atom": 9.0, "centre_eV": -3.31, "lower_mark_eV": -3.6, "upper_mark_eV": -2.2}}, "states_at_the_fermi_level_per_eV_per_atom": 0.61, "mean_states_per_eV_per_atom_in_ranges_from_the_fermi_level": {"−1.5 to 0 eV": 0.89, "−0.3 to 0 eV": 0.76, "0 to 0.3 eV": 0.64, "0 to 1.5 eV": 0.82}, "shares_at_the_fermi_level_percent": {"La 5d": 52, "Ru 4d": 18, "La 4f": 5, "Pt 5d": 2, "the rest": 23}, "states_at_the_fermi_level_per_eV_per_atom_of_its_element": {"La 5d": 0.56, "La 4f": 0.054, "Ru 4d": 0.39, "Pt 5d": 0.077}}, "structure": {"cell": {"a": 8.782, "b": 12.949, "c": 7.836, "beta": 124.11}, "sites": [["La", "4a", 0, 0.0085, 0], ["La", "4a", 0.0493, 0.434, 0.8994], ["La", "4a", 0.1593, 0.2432, 0.2961], ["La", "4a", 0.294, 0.1867, 0.8831], ["Ru", "4a", 0.3257, 0.0817, 0.4977], ["Ru", "4a", 0.4638, 0.3395, 0.2672], ["Pt", "4a", 0.2336, 0.3762, 0.6424]], "relaxed_in": "r²SCAN", "starting_structure": "a calculated one from the Alexandria database"}, "ground_state": {"method": "r²SCAN", "program": "our DFT code", "energy_above_hull_meV_per_atom": 43, "magnetic_order": "none"}, "notes_on_the_results": {"notes": ["Within 1.5 eV of the Fermi level the density of states, per eV and atom and averaged over about 0.1 eV, is highest (1.79) at the lower end of that range. Within 1.5 eV of the Fermi level it is lowest (0.12) at −0.55 eV."]}, "run_times": {"this_property": ["Our DFT code, r²SCAN single point with density of states (14 atoms, 6×6×6 k-mesh, 1,210-point k-mesh for the density of states): 3.6 min on 16 vCPUs (AMD EPYC)."]}}